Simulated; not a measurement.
{"molecule": "ZrCp(NMe2)3", "what": "The cross section and rate for the ionisation of (cyclopentadienyl)tris(dimethylamido)zirconium by electrons, with its polarisability, in the gas", "formula": "C11H23N3Zr", "ligands": {"Cp": "cyclopentadienyl", "NMe2": "dimethylamido"}, "about": "Each species is calculated as one molecule in vacuum, in its lowest form found. Molecules are chosen to fill series, and some have never been made.", "series": ["The ions of MCp(NMe2)3, in the gas", "The ions of Zr(NMe2)3X, in the gas", "The ions of ZrCpX3, in the gas", "The ions of ZrCp(NMe2)ₙ, in the gas"], "method": {"structure": "The lowest form found of the neutral, a singlet, from starts that the learned potential OrbMol-v2 proposed. It was relaxed in ωB97X-D3(BJ), in PySCF.", "cross_section": "The binary-encounter-Bethe (BEB) model of Kim and Rudd (Phys. Rev. A 50, 3954), a formula with no fitted constant, on the binding and kinetic energies of Hartree–Fock orbitals from PySCF 2.15.1. Those are in def2-TZVP. The level with the largest share (80%) of the orbital that ωB97X-D3(BJ)'s ion lacks is moved to ωB97M-V's vertical ionisation energy, as is any that lies above that, and the others keep Hartree–Fock's energies, which are often too deep. The rates depend strongly on those levels, so they're rougher than the peak. It's the total over all the ions that a collision gives, but leaves out excitation followed by autoionisation. Orbitals of like energies are listed together. Atoms beyond Ne have that basis uncontracted, and SBKJC core potentials, after Huo and Kim (Chem. Phys. Lett. 319, 576). Ionisation from those cores is left out.", "on_G₀W₀'s_levels": "The same sum, on ωB97X-D3(BJ)'s orbitals in that basis, with their binding energies from PySCF's G₀W₀ (density-fitted, by analytic continuation), and with no level moved. Each estimates a band of the photoelectron spectrum, without spin–orbit coupling, though beyond about 20 eV a real band often breaks up into satellites. Levels that DFT puts deeper than 40 eV only keep DFT's energies, and are marked so. A level's make-up is Löwdin's, in the free atoms' orbitals.", "dipole_and_polarisability": "ωB97M-V without its VV10 term, in PySCF, with all electrons in x2c-TZVPPall and diffuse functions. The polarisability is the electronic part alone, from the dipole in small static fields."}, "checks_against_measurements": ["On 1 measured peak cross section of a transition metal's compound, BEB on Hartree–Fock's levels is off by 0.30 Å² (2.0%), but that is too few to judge. BEB on G₀W₀'s levels is off by 9.7%.", "The rates, and the cross sections away from the peak, aren't checked.", "On 23 measured first photoelectron bands of transition metals' compounds (mostly closed shells), G₀W₀ is off by a mean of 0.25 eV (2.6%) and at most 0.7 eV, which passes the limit of 5% that was set beforehand. Their deeper levels aren't checked.", "On 16 measured polarisabilities (of hydrides, halides, three metallocenes and OsO4), ωB97M-V is off by a mean of 0.31 Å³ (3.6%), which passes the limit of 6% that was set beforehand, as do its trends. It had no case like this one, so this counts as unchecked."], "vertical_ionisation_energy_eV": {"ωB97M-V": 7.15, "PBE0-D3(BJ)": 6.77, "r²SCAN-D4": 6.54, "B2GP-PLYP-D3(BJ)": 7.07}, "Hartree–Fock_orbitals_[binding_eV,kinetic_eV,electrons]": [[8.2, 39.6, 2, "moved to the ionisation energy"], [8.8, 36.7, 2], [9.0, 36.4, 2], [9.6, 33.6, 4], [11.7, 41.8, 2], [12.2, 41.4, 4], [13.6, 33.8, 6], [14.3, 28.3, 6], [14.5, 35.5, 4], [14.6, 26.4, 2], [15.2, 34.1, 4], [15.9, 33.7, 6], [16.4, 27.2, 6], [16.7, 27.4, 4], [17.1, 27.0, 2], [19.4, 25.8, 2], [20.3, 35.5, 4], [22.0, 39.8, 6], [25.5, 36.8, 6], [26.4, 41.0, 4], [31.4, 46.7, 6], [32.1, 39.5, 2], [41.0, 40.2, 6], [68.2, 27.7, 2], [305.8, 435.9, 22], [421.9, 601.9, 6]], "BEB_cross_section_Å²": {"8 eV": 0.216, "10 eV": 1.2, "12 eV": 2.9, "15 eV": 6.13, "20 eV": 14.0, "30 eV": 25.9, "50 eV": 36.0, "70 eV": 38.3, "100 eV": 37.4, "200 eV": 29.8, "500 eV": 17.5, "1000 eV": 10.6}, "its_peak": {"eV": 75, "Å²": 38.4}, "BEB_rate_coefficient_for_Maxwellian_electrons_m³_per_s": {"kT = 2 eV": {"value": 1.6e-15, "with_the_methods'_highest_and_lowest_ionisation_energies": [1.6e-15, 2e-15]}, "kT = 3 eV": {"value": 1e-14, "with_the_methods'_highest_and_lowest_ionisation_energies": [1e-14, 1.1e-14]}, "kT = 5 eV": {"value": 5.5e-14, "with_the_methods'_highest_and_lowest_ionisation_energies": [5.5e-14, 5.8e-14]}, "kT = 10 eV": {"value": 2.7e-13, "with_the_methods'_highest_and_lowest_ionisation_energies": [2.7e-13, 2.8e-13]}}, "on_G₀W₀'s_levels": {"G₀W₀_levels_[binding_eV,kinetic_eV,electrons,make-up]": [[7.3, 42.5, 2, "69% N 2p"], [7.9, 40.1, 2, "59% N 2p"], [8.1, 39.2, 2, "57% N 2p"], [8.9, 32.9, 4, "70% C 2p"], [10.5, 43.1, 2, "46% N 2p, 20% C 2p"], [10.9, 42.6, 4, "40% N 2p, 21% C 2p"], [12.6, 34.3, 6, "53% C 2p, 33% H 1s"], [13.1, 34.2, 4, "72% C 2p, 25% H 1s"], [13.2, 30.5, 4, "74% C 2p, 21% H 1s"], [13.5, 29.4, 4, "62% C 2p, 34% H 1s"], [13.6, 33.9, 4, "72% C 2p, 24% H 1s"], [14.6, 34.3, 6, "49% C 2p, 27% N 2p"], [15.0, 28.1, 6, "51% C 2p, 25% H 1s"], [15.3, 27.6, 4, "52% C 2p, 25% H 1s"], [15.6, 27.0, 2, "51% C 2p, 23% H 1s"], [17.4, 26.1, 2, "56% C 2p, 29% H 1s"], [17.9, 36.2, 4, "49% C 2p, 25% C 2s"], [19.4, 40.8, 6, "32% H 1s, 23% C 2p"], [22.4, 39.5, 10, "50% C 2s, 24% H 1s"], [26.5, 47.7, 4, "40% N 2s, 28% C 2s"], [26.6, 46.4, 2, "34% C 2s, 33% N 2s"], [26.8, 40.3, 2, "55% C 2s, 21% C 2p"], [35.7, 40.1, 6, "94% Zr 4p"], [59.8, 27.8, 2, "95% Zr 4s", "DFT's"], [279.8, 435.5, 22, "99% C 1s", "DFT's"], [391.0, 601.4, 6, "100% N 1s", "DFT's"]], "BEB_cross_section_Å²": {"8 eV": 0.163, "10 eV": 1.76, "12 eV": 3.96, "15 eV": 8.54, "20 eV": 18.2, "30 eV": 31.8, "50 eV": 42.6, "70 eV": 44.6, "100 eV": 43.1, "200 eV": 33.8, "500 eV": 19.7, "1000 eV": 11.9}, "its_peak": {"eV": 72, "Å²": 44.6}, "BEB_rate_coefficient_for_Maxwellian_electrons_m³_per_s": {"kT = 2 eV": 2.2e-15, "kT = 3 eV": 1.3e-14, "kT = 5 eV": 7.2e-14, "kT = 10 eV": 3.3e-13}, "agreement": "Its first level, at 7.34 eV, is 3% above ωB97M-V's vertical ionisation energy. Its peak is 16% above that on Hartree–Fock's levels, and its rate at kT = 3 eV is 35% above theirs."}, "in_ωB97M-V": {"dipole_moment_D": 0.26, "mean_polarisability_Å³": 29.7}, "atoms_in_ωB97X-D3(BJ)_Å": "Zr 0.000 0.000 0.000; C -0.817 2.374 0.496; C -0.698 1.721 1.754; C -1.658 0.685 1.803; C -2.354 0.678 0.567; C -1.842 1.733 -0.234; H -0.213 3.212 0.148; H 0.010 1.971 2.545; H -1.811 -0.010 2.629; H -3.155 -0.005 0.282; H -2.168 1.983 -1.243; C 2.808 -0.085 -0.577; N 1.887 0.778 0.150; C 2.559 1.942 0.674; H 3.266 0.432 -1.443; H 3.629 -0.446 0.074; H 2.289 -0.976 -0.971; H 3.010 2.555 -0.133; H 3.380 1.662 1.364; H 1.863 2.583 1.232; C -0.621 -1.697 -2.604; N -0.231 -0.444 -2.001; C -0.091 0.621 -2.970; H -1.605 -1.633 -3.113; H 0.115 -2.032 -3.364; H -0.687 -2.488 -1.841; H 0.657 0.371 -3.750; H -1.044 0.853 -3.491; H 0.254 1.549 -2.481; C 1.171 -2.361 1.717; N 0.089 -1.833 0.913; C -1.105 -2.646 0.995; H 1.470 -3.375 1.385; H 0.890 -2.438 2.788; H 2.054 -1.708 1.651; H -0.930 -3.673 0.620; H -1.485 -2.733 2.034; H -1.916 -2.217 0.381", "run_times": ["ωB97X-D3(BJ) relaxations of a neutral species, with its vibrations, and its single points in four functionals and with spin–orbit coupling, and its ions at that structure, its Hartree–Fock orbitals and its dipole in small fields, in PySCF (38 atoms): 2,450 s on 32 vCPUs (AMD EPYC).", "ωB97X-D3(BJ) single points of a neutral and its cation, with the neutral's Hartree–Fock orbitals and G0W0 levels, in PySCF (38 atoms): 752 s on 32 vCPUs (Intel Xeon)."]}